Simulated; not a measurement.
{"material": "amorphous Y₀.₉La₀.₁O₁.₅ on GaN", "family": "amorphous insulators on GaN and silicon carbide", "design": {"channel": "GaN", "host": "Y", "guest": "La", "share": 0.1, "nitrogen": 0}, "what": "one periodic stack of amorphous Y₀.₉La₀.₁O₁.₅ and GaN(0001), with two interfaces", "formula": "Ga120La4Y36H18N120O69", "method": "Quenched from the melt with the learned potential PET-MAD, and partly relaxed in r²SCAN with the channel's inner planes held. The barriers use this stack's line-up, HSE06 edges for the channel, and dielectric-dependent PBE0 edges for the vibrating glass. The channel is two mirrored halves, whose backs are capped with hydrogen and face each other across a gap.", "check_against_measurements": {"summary": "Barriers for holes were compared with 18 photoemission values from three groups, mostly of simple oxides on GaN. A change of insulator within one group's values was 0.63 eV off, against 1.03 eV for predicting no change, but among the metal oxides alone it was hardly better than predicting no change. Barriers for electrons failed the same check (1.6 eV off, no better than no change), and oxynitrides, the interface's own dipole and the other properties are unchecked.", "properties": {"barrier for holes": {"bar": "missed, with an error in a change of 0.63 eV, where 0.5 was allowed and predicting no change gives 1.03", "least_change_taken_as_resolved": "0.65 eV"}}, "failed": {"barrier for electrons": "an error in a change of 1.63 eV, against a bar of 0.50 and 1.60 for predicting no change"}}, "known_limit": "Against 12 measured cases on GaN and SiC, ten of this method's conduction edges were within about 0.8 eV, as often high as low. MgO's was about 3 eV too low, and that of an oxide of Al and Ti 1.5 eV too high. So a change in the barrier for electrons between insulators was no better than predicting none.", "caveats": ["By our own rule, a cell is partly crystallised if its cations' strongest Bragg peak is over half a perfect crystal's. Glassy ones have 0.15 to 0.4 of it, and some lie between.", "The hybrid's gaps of these glasses can miss those of real films by about 2 eV either way. Silica's is 9.9 eV against a measured 8.9 (Afanas'ev and Stesmans, 2000), and MgO's barriers on GaN are 2.3 eV for holes and 0.1 for electrons, against a measured 1.2 and 2.8 (Supardan and colleagues, 2019)."], "quench_ps": 13.8, "partly_crystallised": false, "strongest_bragg_peak_of_the_cations": 0.263, "barriers_ev": {"electrons": 0.877, "holes": 1.532}, "r2scan_gap_at_one_k_point_ev": 2.337, "largest_force_left_ev_angstrom": 0.116, "structure_from_learned_potential": {"lattice_angstrom": [[9.567, 5.524, 0.0], [-9.567, 5.524, 0.0], [0.0, 0.0, 46.157]], "sites_fractional": [["Ga", 0.0028, 0.4933, 0.6094], ["Ga", 0.1584, 0.8232, 0.6041], ["Ga", 0.0117, 0.0047, 0.6077], ["Ga", 0.1733, 0.3336, 0.6094], ["Ga", 0.3411, 0.6763, 0.609], ["Ga", 0.3399, 0.1626, 0.6097], ["Ga", 0.5019, 0.5031, 0.6078], ["Ga", 0.6826, 0.8353, 0.6069], ["Ga", 0.5082, 0.0045, 0.6046], ["Ga", 0.6714, 0.3412, 0.6081], ["Ga", 0.8377, 0.6671, 0.6088], ["Ga", 0.8311, 0.1641, 0.609], ["N", 0.1692, 0.66, 0.5936], ["N", 0.3327, 0.994, 0.5939], ["N", 0.1783, 0.1714, 0.5945], ["N", 0.3344, 0.5046, 0.5951], ["N", 0.5117, 0.8361, 0.5941], ["N", 0.5003, 0.3333, 0.5947], ["N", 0.6714, 0.6652, 0.5935], ["N", 0.8435, 0.0053, 0.5938], ["N", 0.6718, 0.1745, 0.5932], ["N", 0.8411, 0.5027, 0.5944], ["N", 0.9979, 0.8335, 0.5926], ["N", 0.0034, 0.3279, 0.5951], ["Ga", 0.1668, 0.6644, 0.5515], ["Ga", 0.333, 1.0, 0.5514], ["Ga", 0.1685, 0.1677, 0.5521], ["Ga", 0.333, 0.5004, 0.5523], ["Ga", 0.5013, 0.8327, 0.5515], ["Ga", 0.4997, 0.333, 0.5521], ["Ga", 0.6675, 0.6663, 0.5515], ["Ga", 0.835, 0.0013, 0.5517], ["Ga", 0.6684, 0.1688, 0.5513], ["Ga", 0.8348, 0.5007, 0.5521], ["Ga", 0.9985, 0.8332, 0.551], ["Ga", 0.0006, 0.3325, 0.5525], ["N", 0.0, 0.5, 0.5377], ["N", 0.1667, 0.8333, 0.5377], ["N", 0.0, 0.0, 0.5377], ["N", 0.1667, 0.3333, 0.5377], ["N", 0.3333, 0.6667, 0.5377], ["N", 0.3333, 0.1667, 0.5377], ["N", 0.5, 0.5, 0.5377], ["N", 0.6667, 0.8333, 0.5377], ["N", 0.5, 0.0, 0.5377], ["N", 0.6667, 0.3333, 0.5377], ["N", 0.8333, 0.6667, 0.5377], ["N", 0.8333, 0.1667, 0.5377], ["Ga", 0.0, 0.5, 0.4953], ["Ga", 0.1667, 0.8333, 0.4953], ["Ga", 0.0, 0.0, 0.4953], ["Ga", 0.1667, 0.3333, 0.4953], ["Ga", 0.3333, 0.6667, 0.4953], ["Ga", 0.3333, 0.1667, 0.4953], ["Ga", 0.5, 0.5, 0.4953], ["Ga", 0.6667, 0.8333, 0.4953], ["Ga", 0.5, 0.0, 0.4953], ["Ga", 0.6667, 0.3333, 0.4953], ["Ga", 0.8333, 0.6667, 0.4953], ["Ga", 0.8333, 0.1667, 0.4953], ["N", 0.1667, 0.6667, 0.4815], ["N", 0.3333, 1.0, 0.4815], ["N", 0.1667, 0.1667, 0.4815], ["N", 0.3333, 0.5, 0.4815], ["N", 0.5, 0.8333, 0.4815], ["N", 0.5, 0.3333, 0.4815], ["N", 0.6667, 0.6667, 0.4815], ["N", 0.8333, 1.0, 0.4815], ["N", 0.6667, 0.1667, 0.4815], ["N", 0.8333, 0.5, 0.4815], ["N", 0.0, 0.8333, 0.4815], ["N", 1.0, 0.3333, 0.4815], ["Ga", 0.1667, 0.6667, 0.4391], ["Ga", 0.3333, 1.0, 0.4391], ["Ga", 0.1667, 0.1667, 0.4391], ["Ga", 0.3333, 0.5, 0.4391], ["Ga", 0.5, 0.8333, 0.4391], ["Ga", 0.5, 0.3333, 0.4391], ["Ga", 0.6667, 0.6667, 0.4391], ["Ga", 0.8333, 1.0, 0.4391], ["Ga", 0.6667, 0.1667, 0.4391], ["Ga", 0.8333, 0.5, 0.4391], ["Ga", 0.0, 0.8333, 0.4391], ["Ga", 1.0, 0.3333, 0.4391], ["N", 0.0, 0.5, 0.4252], ["N", 0.1667, 0.8333, 0.4252], ["N", 0.0, 0.0, 0.4252], ["N", 0.1667, 0.3333, 0.4252], ["N", 0.3333, 0.6667, 0.4252], ["N", 0.3333, 0.1667, 0.4252], ["N", 0.5, 0.5, 0.4252], ["N", 0.6667, 0.8333, 0.4252], ["N", 0.5, 0.0, 0.4252], ["N", 0.6667, 0.3333, 0.4252], ["N", 0.8333, 0.6667, 0.4252], ["N", 0.8333, 0.1667, 0.4252], ["Ga", 0.0, 0.5, 0.3828], ["Ga", 0.1667, 0.8333, 0.3828], ["Ga", 0.0, 0.0, 0.3828], ["Ga", 0.1667, 0.3333, 0.3828], ["Ga", 0.3333, 0.6667, 0.3828], ["Ga", 0.3333, 0.1667, 0.3828], ["Ga", 0.5, 0.5, 0.3828], ["Ga", 0.6667, 0.8333, 0.3828], ["Ga", 0.5, 0.0, 0.3828], ["Ga", 0.6667, 0.3333, 0.3828], ["Ga", 0.8333, 0.6667, 0.3828], ["Ga", 0.8333, 0.1667, 0.3828], ["N", 0.1667, 0.6667, 0.3689], ["N", 0.3333, 1.0, 0.3689], ["N", 0.1667, 0.1667, 0.3689], ["N", 0.3333, 0.5, 0.3689], ["N", 0.5, 0.8333, 0.3689], ["N", 0.5, 0.3333, 0.3689], ["N", 0.6667, 0.6667, 0.3689], ["N", 0.8333, 1.0, 0.3689], ["N", 0.6667, 0.1667, 0.3689], ["N", 0.8333, 0.5, 0.3689], ["N", 0.0, 0.8333, 0.3689], ["N", 1.0, 0.3333, 0.3689], ["H", 0.3333, 1.0, 0.3468], ["H", 0.1667, 0.1667, 0.3468], ["H", 0.3333, 0.5, 0.3468], ["H", 0.5, 0.8333, 0.3468], ["H", 0.6667, 0.6667, 0.3468], ["H", 0.6667, 0.1667, 0.3468], ["H", 0.8333, 0.5, 0.3468], ["H", 0.0, 0.8333, 0.3468], ["H", 1.0, 0.3333, 0.3468], ["Ga", 0.007, 0.5026, 0.9963], ["Ga", 0.1567, 0.8387, 0.0022], ["Ga", 0.9991, 0.0026, 0.0019], ["Ga", 0.1634, 0.3278, 0.9974], ["Ga", 0.3373, 0.669, 0.0008], ["Ga", 0.3404, 0.1651, 0.0015], ["Ga", 0.4905, 0.4927, 0.0005], ["Ga", 0.6698, 0.8236, 0.0022], ["Ga", 0.4917, 0.9924, 0.0016], ["Ga", 0.6714, 0.3384, 0.9997], ["Ga", 0.8283, 0.6618, 0.9986], ["Ga", 0.8184, 0.1562, 0.9993], ["N", 0.1679, 0.6712, 0.0125], ["N", 0.3288, 0.9954, 0.0157], ["N", 0.1719, 0.1689, 0.0136], ["N", 0.3243, 0.4958, 0.0137], ["N", 0.5042, 0.8321, 0.0147], ["N", 0.5039, 0.3345, 0.0145], ["N", 0.6617, 0.6537, 0.015], ["N", 0.8298, 0.9982, 0.0149], ["N", 0.6586, 0.1648, 0.0138], ["N", 0.8412, 0.5023, 0.0128], ["N", 0.9874, 0.83, 0.015], ["N", 0.9946, 0.3279, 0.0107], ["Ga", 0.1664, 0.6667, 0.0556], ["Ga", 0.333, 0.9996, 0.0572], ["Ga", 0.1679, 0.1679, 0.0561], ["Ga", 0.332, 0.499, 0.0561], ["Ga", 0.5007, 0.8332, 0.0567], ["Ga", 0.5013, 0.334, 0.0564], ["Ga", 0.6665, 0.6644, 0.0566], ["Ga", 0.8328, 0.0001, 0.0567], ["Ga", 0.6658, 0.1669, 0.0561], ["Ga", 0.8351, 0.5009, 0.0554], ["Ga", 0.9975, 0.8324, 0.0568], ["Ga", 0.9996, 0.333, 0.0547], ["N", 0.0, 0.5, 0.0701], ["N", 0.1667, 0.8333, 0.0701], ["N", 0.0, 0.0, 0.0701], ["N", 0.1667, 0.3333, 0.0701], ["N", 0.3333, 0.6667, 0.0701], ["N", 0.3333, 0.1667, 0.0701], ["N", 0.5, 0.5, 0.0701], ["N", 0.6667, 0.8333, 0.0701], ["N", 0.5, 0.0, 0.0701], ["N", 0.6667, 0.3333, 0.0701], ["N", 0.8333, 0.6667, 0.0701], ["N", 0.8333, 0.1667, 0.0701], ["Ga", 0.0, 0.5, 0.1125], ["Ga", 0.1667, 0.8333, 0.1125], ["Ga", 0.0, 0.0, 0.1125], ["Ga", 0.1667, 0.3333, 0.1125], ["Ga", 0.3333, 0.6667, 0.1125], ["Ga", 0.3333, 0.1667, 0.1125], ["Ga", 0.5, 0.5, 0.1125], ["Ga", 0.6667, 0.8333, 0.1125], ["Ga", 0.5, 0.0, 0.1125], ["Ga", 0.6667, 0.3333, 0.1125], ["Ga", 0.8333, 0.6667, 0.1125], ["Ga", 0.8333, 0.1667, 0.1125], ["N", 0.1667, 0.6667, 0.1264], ["N", 0.3333, 1.0, 0.1264], ["N", 0.1667, 0.1667, 0.1264], ["N", 0.3333, 0.5, 0.1264], ["N", 0.5, 0.8333, 0.1264], ["N", 0.5, 0.3333, 0.1264], ["N", 0.6667, 0.6667, 0.1264], ["N", 0.8333, 1.0, 0.1264], ["N", 0.6667, 0.1667, 0.1264], ["N", 0.8333, 0.5, 0.1264], ["N", 0.0, 0.8333, 0.1264], ["N", 1.0, 0.3333, 0.1264], ["Ga", 0.1667, 0.6667, 0.1688], ["Ga", 0.3333, 1.0, 0.1688], ["Ga", 0.1667, 0.1667, 0.1688], ["Ga", 0.3333, 0.5, 0.1688], ["Ga", 0.5, 0.8333, 0.1688], ["Ga", 0.5, 0.3333, 0.1688], ["Ga", 0.6667, 0.6667, 0.1688], ["Ga", 0.8333, 1.0, 0.1688], ["Ga", 0.6667, 0.1667, 0.1688], ["Ga", 0.8333, 0.5, 0.1688], ["Ga", 0.0, 0.8333, 0.1688], ["Ga", 1.0, 0.3333, 0.1688], ["N", 0.0, 0.5, 0.1827], ["N", 0.1667, 0.8333, 0.1827], ["N", 0.0, 0.0, 0.1827], ["N", 0.1667, 0.3333, 0.1827], ["N", 0.3333, 0.6667, 0.1827], ["N", 0.3333, 0.1667, 0.1827], ["N", 0.5, 0.5, 0.1827], ["N", 0.6667, 0.8333, 0.1827], ["N", 0.5, 0.0, 0.1827], ["N", 0.6667, 0.3333, 0.1827], ["N", 0.8333, 0.6667, 0.1827], ["N", 0.8333, 0.1667, 0.1827], ["Ga", 0.0, 0.5, 0.2251], ["Ga", 0.1667, 0.8333, 0.2251], ["Ga", 0.0, 0.0, 0.2251], ["Ga", 0.1667, 0.3333, 0.2251], ["Ga", 0.3333, 0.6667, 0.2251], ["Ga", 0.3333, 0.1667, 0.2251], ["Ga", 0.5, 0.5, 0.2251], ["Ga", 0.6667, 0.8333, 0.2251], ["Ga", 0.5, 0.0, 0.2251], ["Ga", 0.6667, 0.3333, 0.2251], ["Ga", 0.8333, 0.6667, 0.2251], ["Ga", 0.8333, 0.1667, 0.2251], ["N", 0.1667, 0.6667, 0.2389], ["N", 0.3333, 1.0, 0.2389], ["N", 0.1667, 0.1667, 0.2389], ["N", 0.3333, 0.5, 0.2389], ["N", 0.5, 0.8333, 0.2389], ["N", 0.5, 0.3333, 0.2389], ["N", 0.6667, 0.6667, 0.2389], ["N", 0.8333, 1.0, 0.2389], ["N", 0.6667, 0.1667, 0.2389], ["N", 0.8333, 0.5, 0.2389], ["N", 0.0, 0.8333, 0.2389], ["N", 1.0, 0.3333, 0.2389], ["H", 0.3333, 1.0, 0.261], ["H", 0.1667, 0.1667, 0.261], ["H", 0.3333, 0.5, 0.261], ["H", 0.5, 0.8333, 0.261], ["H", 0.6667, 0.6667, 0.261], ["H", 0.6667, 0.1667, 0.261], ["H", 0.8333, 0.5, 0.261], ["H", 0.0, 0.8333, 0.261], ["H", 1.0, 0.3333, 0.261], ["Y", 0.5653, 0.5711, 0.8032], ["Y", 0.0791, 0.068, 0.7464], ["O", 0.8888, 0.0099, 0.8452], ["Y", 0.2039, 0.3153, 0.8049], ["O", 0.2974, 0.0586, 0.8394], ["Y", 0.9835, 0.2804, 0.6758], ["O", 0.9158, 0.2242, 0.8924], ["O", 0.5081, 0.7007, 0.9108], ["O", 0.6121, 0.3055, 0.7703], ["Y", 0.2328, 0.1891, 0.6785], ["O", 0.3878, 0.4171, 0.9057], ["O", 0.6035, 0.5769, 0.7541], ["Y", 0.0672, 0.3711, 0.8635], ["O", 0.1021, 0.0616, 0.9069], ["O", 0.3483, 0.7109, 0.7553], ["O", 0.6683, 0.3654, 0.6479], ["O", 0.6348, 0.3464, 0.7102], ["O", 0.1422, 0.4757, 0.7015], ["O", 0.2068, 0.2827, 0.8535], ["O", 0.7827, 0.5874, 0.8091], ["O", 0.6947, 0.5019, 0.899], ["Y", 0.3428, 0.5355, 0.676], ["O", 0.3498, 0.1316, 0.6502], ["O", 0.3614, 0.6869, 0.9609], ["Y", 0.5959, 0.7611, 0.7438], ["O", 0.7675, 0.1158, 0.9601], ["Y", 0.7486, 0.0132, 0.8763], ["O", 0.0163, 0.8191, 0.8482], ["O", 0.1281, 0.8684, 0.9636], ["O", 0.4013, 0.3922, 0.6988], ["Y", 0.5726, 0.8768, 0.6691], ["Y", 0.2829, 0.2177, 0.9316], ["Y", 0.6408, 0.1963, 0.6752], ["O", 0.8077, 0.2185, 0.7045], ["Y", 0.495, 0.3626, 0.873], ["O", 0.1567, 0.3175, 0.9549], ["Y", 0.4537, 0.0343, 0.8698], ["O", 0.2901, 0.1185, 0.7286], ["O", 0.2062, 0.7386, 0.823], ["La", 0.8317, 0.0116, 0.7974], ["O", 0.1483, 0.3067, 0.758], ["La", 0.8659, 0.669, 0.7523], ["O", 0.8035, 0.9341, 0.9135], ["La", 0.8396, 0.3866, 0.811], ["O", 0.2188, 0.5644, 0.8872], ["O", 0.8361, 0.8933, 0.7509], ["Y", 0.8154, 0.6281, 0.8561], ["O", 0.7629, 0.1666, 0.7842], ["Y", 0.6419, 0.5087, 0.6764], ["O", 0.0181, 0.3382, 0.8182], ["Y", 0.1493, 0.4996, 0.7464], ["O", 0.3838, 0.1648, 0.9631], ["Y", 0.9619, 0.8655, 0.9335], ["O", 0.5938, 0.2573, 0.843], ["O", 0.931, 0.503, 0.8572], ["O", 0.4799, 0.9862, 0.7016], ["O", 0.8485, 0.6742, 0.7033], ["Y", 0.8662, 0.5098, 0.9298], ["Y", 0.2907, 0.5166, 0.9313], ["Y", 0.4, 0.7814, 0.8015], ["Y", 0.4674, 0.1836, 0.804], ["O", 0.9407, 0.4799, 0.7585], ["O", 0.8395, 0.6685, 0.6491], ["La", 0.232, 0.7826, 0.9381], ["Y", 0.5945, 0.8875, 0.9394], ["O", 0.0431, 0.5297, 0.9558], ["Y", 0.3064, 0.9174, 0.7371], ["O", 0.8018, 0.1521, 0.6487], ["O", 0.8227, 0.651, 0.9568], ["O", 0.1738, 0.7948, 0.7016], ["Y", 0.8939, 0.8733, 0.6743], ["O", 0.3709, 0.9685, 0.7851], ["O", 0.5175, 0.0127, 0.6444], ["O", 0.3633, 0.57, 0.819], ["O", 0.604, 0.0483, 0.9047], ["O", 0.5887, 0.5821, 0.8524], ["O", 0.54, 0.7123, 0.6988], ["O", 0.2978, 0.8626, 0.8924], ["Y", 0.5579, 0.1638, 0.9387], ["O", 0.5301, 0.8817, 0.8502], ["Y", 0.758, 0.2786, 0.7442], ["O", 0.0254, 0.09, 0.7006], ["Y", 0.3112, 0.9206, 0.6649], ["O", 0.3666, 0.7204, 0.6498], ["O", 0.7261, 0.8526, 0.6469], ["Y", 0.4381, 0.6571, 0.865], ["O", 0.6779, 0.7849, 0.9637], ["O", 0.4359, 0.185, 0.9023], ["O", 0.0019, 0.0306, 0.9631], ["O", 0.0516, 0.0139, 0.6468], ["Y", 0.4719, 0.3429, 0.7399], ["Y", 0.0033, 0.6324, 0.6748], ["O", 0.1261, 0.7829, 0.643], ["Y", 0.1281, 0.7073, 0.8669], ["O", 0.4123, 0.345, 0.7943], ["Y", 0.1537, 0.8934, 0.8063], ["O", 0.0903, 0.8592, 0.76], ["O", 0.703, 0.3559, 0.9596], ["O", 0.0897, 0.0745, 0.7978], ["O", 0.4647, 0.9647, 0.9615], ["O", 0.45, 0.4665, 0.9613], ["O", 0.9953, 0.4635, 0.6493], ["Y", 0.1001, 0.0535, 0.8591], ["O", 0.6084, 0.7945, 0.792], ["Y", 0.6123, 0.5955, 0.933], ["Y", 0.9456, 0.1527, 0.9348], ["O", 0.1856, 0.3309, 0.6511], ["O", 0.0065, 0.7107, 0.9084], ["O", 0.4991, 0.5254, 0.6469]]}, "structure_after_r2scan": {"lattice_angstrom": [[9.567, 5.524, 0.0], [-9.567, 5.524, 0.0], [0.0, 0.0, 46.157]], "sites_fractional": [["Ga", 0.0013, 0.4949, 0.6092], ["Ga", 0.1578, 0.8235, 0.6042], ["Ga", 0.0109, 0.0051, 0.6081], ["Ga", 0.1716, 0.3348, 0.6094], ["Ga", 0.3398, 0.6769, 0.6086], ["Ga", 0.3388, 0.1646, 0.6096], ["Ga", 0.5007, 0.5044, 0.608], ["Ga", 0.6813, 0.836, 0.6071], ["Ga", 0.5065, 0.0056, 0.6046], ["Ga", 0.6704, 0.3426, 0.6082], ["Ga", 0.837, 0.6683, 0.6088], ["Ga", 0.8296, 0.1647, 0.6092], ["N", 0.1682, 0.6608, 0.5934], ["N", 0.3313, 0.9954, 0.594], ["N", 0.1769, 0.1724, 0.5947], ["N", 0.3332, 0.5052, 0.595], ["N", 0.5112, 0.8378, 0.5941], ["N", 0.4997, 0.3348, 0.5947], ["N", 0.6706, 0.6662, 0.5937], ["N", 0.8428, 0.0059, 0.5941], ["N", 0.6707, 0.1755, 0.5934], ["N", 0.8398, 0.5038, 0.5943], ["N", 0.9978, 0.8345, 0.5927], ["N", 0.0018, 0.3288, 0.5952], ["Ga", 0.1667, 0.6645, 0.5514], ["Ga", 0.3327, 0.0001, 0.5515], ["Ga", 0.1683, 0.1679, 0.5522], ["Ga", 0.3327, 0.5005, 0.5523], ["Ga", 0.5015, 0.8331, 0.5516], ["Ga", 0.4997, 0.3333, 0.5522], ["Ga", 0.6675, 0.6664, 0.5517], ["Ga", 0.8351, 0.0015, 0.5519], ["Ga", 0.6684, 0.1691, 0.5514], ["Ga", 0.8346, 0.5009, 0.5521], ["Ga", 0.9984, 0.8333, 0.5511], ["Ga", 0.0003, 0.3325, 0.5526], ["N", 0.0, 0.5, 0.5377], ["N", 0.1667, 0.8333, 0.5377], ["N", 0.0, 0.0, 0.5377], ["N", 0.1667, 0.3333, 0.5377], ["N", 0.3333, 0.6667, 0.5377], ["N", 0.3333, 0.1667, 0.5377], ["N", 0.5, 0.5, 0.5377], ["N", 0.6667, 0.8333, 0.5377], ["N", 0.5, 0.0, 0.5377], ["N", 0.6667, 0.3333, 0.5377], ["N", 0.8333, 0.6667, 0.5377], ["N", 0.8333, 0.1667, 0.5377], ["Ga", 0.0, 0.5, 0.4953], ["Ga", 0.1667, 0.8333, 0.4953], ["Ga", 0.0, 0.0, 0.4953], ["Ga", 0.1667, 0.3333, 0.4953], ["Ga", 0.3333, 0.6667, 0.4953], ["Ga", 0.3333, 0.1667, 0.4953], ["Ga", 0.5, 0.5, 0.4953], ["Ga", 0.6667, 0.8333, 0.4953], ["Ga", 0.5, 0.0, 0.4953], ["Ga", 0.6667, 0.3333, 0.4953], ["Ga", 0.8333, 0.6667, 0.4953], ["Ga", 0.8333, 0.1667, 0.4953], ["N", 0.1667, 0.6667, 0.4815], ["N", 0.3333, 1.0, 0.4815], ["N", 0.1667, 0.1667, 0.4815], ["N", 0.3333, 0.5, 0.4815], ["N", 0.5, 0.8333, 0.4815], ["N", 0.5, 0.3333, 0.4815], ["N", 0.6667, 0.6667, 0.4815], ["N", 0.8333, 1.0, 0.4815], ["N", 0.6667, 0.1667, 0.4815], ["N", 0.8333, 0.5, 0.4815], ["N", 0.0, 0.8333, 0.4815], ["N", 1.0, 0.3333, 0.4815], ["Ga", 0.1667, 0.6667, 0.4391], ["Ga", 0.3333, 1.0, 0.4391], ["Ga", 0.1667, 0.1667, 0.4391], ["Ga", 0.3333, 0.5, 0.4391], ["Ga", 0.5, 0.8333, 0.4391], ["Ga", 0.5, 0.3333, 0.4391], ["Ga", 0.6667, 0.6667, 0.4391], ["Ga", 0.8333, 1.0, 0.4391], ["Ga", 0.6667, 0.1667, 0.4391], ["Ga", 0.8333, 0.5, 0.4391], ["Ga", 0.0, 0.8333, 0.4391], ["Ga", 1.0, 0.3333, 0.4391], ["N", 0.0, 0.5, 0.4252], ["N", 0.1667, 0.8333, 0.4252], ["N", 0.0, 0.0, 0.4252], ["N", 0.1667, 0.3333, 0.4252], ["N", 0.3333, 0.6667, 0.4252], ["N", 0.3333, 0.1667, 0.4252], ["N", 0.5, 0.5, 0.4252], ["N", 0.6667, 0.8333, 0.4252], ["N", 0.5, 0.0, 0.4252], ["N", 0.6667, 0.3333, 0.4252], ["N", 0.8333, 0.6667, 0.4252], ["N", 0.8333, 0.1667, 0.4252], ["Ga", 0.0, 0.5, 0.3828], ["Ga", 0.1667, 0.8333, 0.3828], ["Ga", 0.0, 0.0, 0.3828], ["Ga", 0.1667, 0.3333, 0.3828], ["Ga", 0.3333, 0.6667, 0.3828], ["Ga", 0.3333, 0.1667, 0.3828], ["Ga", 0.5, 0.5, 0.3828], ["Ga", 0.6667, 0.8333, 0.3828], ["Ga", 0.5, 0.0, 0.3828], ["Ga", 0.6667, 0.3333, 0.3828], ["Ga", 0.8333, 0.6667, 0.3828], ["Ga", 0.8333, 0.1667, 0.3828], ["N", 0.1667, 0.6667, 0.3689], ["N", 0.3333, 1.0, 0.3689], ["N", 0.1667, 0.1667, 0.3689], ["N", 0.3333, 0.5, 0.3689], ["N", 0.5, 0.8333, 0.3689], ["N", 0.5, 0.3333, 0.3689], ["N", 0.6667, 0.6667, 0.3689], ["N", 0.8333, 1.0, 0.3689], ["N", 0.6667, 0.1667, 0.3689], ["N", 0.8333, 0.5, 0.3689], ["N", 0.0, 0.8333, 0.3689], ["N", 1.0, 0.3333, 0.3689], ["H", 0.3333, 1.0, 0.3468], ["H", 0.1667, 0.1667, 0.3468], ["H", 0.3333, 0.5, 0.3468], ["H", 0.5, 0.8333, 0.3468], ["H", 0.6667, 0.6667, 0.3468], ["H", 0.6667, 0.1667, 0.3468], ["H", 0.8333, 0.5, 0.3468], ["H", 0.0, 0.8333, 0.3468], ["H", 1.0, 0.3333, 0.3468], ["Ga", 0.0055, 0.5033, 0.9961], ["Ga", 0.1552, 0.8391, 0.002], ["Ga", 0.9968, 0.0031, 0.0018], ["Ga", 0.1615, 0.3283, 0.9971], ["Ga", 0.3353, 0.6697, 0.0005], ["Ga", 0.3383, 0.1653, 0.0011], ["Ga", 0.489, 0.4929, 0.9997], ["Ga", 0.6676, 0.8242, 0.0023], ["Ga", 0.4899, 0.9932, 0.0018], ["Ga", 0.6702, 0.3396, 0.9996], ["Ga", 0.8272, 0.6636, 0.9986], ["Ga", 0.8169, 0.1564, 0.9988], ["N", 0.1663, 0.6716, 0.0126], ["N", 0.3271, 0.9962, 0.0157], ["N", 0.1704, 0.1695, 0.0133], ["N", 0.3234, 0.4964, 0.0133], ["N", 0.5022, 0.8326, 0.0146], ["N", 0.5023, 0.335, 0.0142], ["N", 0.66, 0.6541, 0.0147], ["N", 0.8277, 0.9988, 0.0149], ["N", 0.6577, 0.1658, 0.0135], ["N", 0.8401, 0.5036, 0.0125], ["N", 0.9866, 0.8313, 0.015], ["N", 0.9931, 0.3283, 0.0105], ["Ga", 0.1662, 0.6669, 0.0555], ["Ga", 0.3327, 0.9998, 0.0572], ["Ga", 0.1678, 0.1681, 0.0559], ["Ga", 0.3318, 0.499, 0.0558], ["Ga", 0.5004, 0.8333, 0.0567], ["Ga", 0.5011, 0.3342, 0.0562], ["Ga", 0.6662, 0.6643, 0.0565], ["Ga", 0.8325, 0.0003, 0.0566], ["Ga", 0.6658, 0.167, 0.056], ["Ga", 0.835, 0.5011, 0.0553], ["Ga", 0.9973, 0.8325, 0.0568], ["Ga", 0.9993, 0.3329, 0.0546], ["N", 0.0, 0.5, 0.0701], ["N", 0.1667, 0.8333, 0.0701], ["N", 0.0, 0.0, 0.0701], ["N", 0.1667, 0.3333, 0.0701], ["N", 0.3333, 0.6667, 0.0701], ["N", 0.3333, 0.1667, 0.0701], ["N", 0.5, 0.5, 0.0701], ["N", 0.6667, 0.8333, 0.0701], ["N", 0.5, 0.0, 0.0701], ["N", 0.6667, 0.3333, 0.0701], ["N", 0.8333, 0.6667, 0.0701], ["N", 0.8333, 0.1667, 0.0701], ["Ga", 0.0, 0.5, 0.1125], ["Ga", 0.1667, 0.8333, 0.1125], ["Ga", 0.0, 0.0, 0.1125], ["Ga", 0.1667, 0.3333, 0.1125], ["Ga", 0.3333, 0.6667, 0.1125], ["Ga", 0.3333, 0.1667, 0.1125], ["Ga", 0.5, 0.5, 0.1125], ["Ga", 0.6667, 0.8333, 0.1125], ["Ga", 0.5, 0.0, 0.1125], ["Ga", 0.6667, 0.3333, 0.1125], ["Ga", 0.8333, 0.6667, 0.1125], ["Ga", 0.8333, 0.1667, 0.1125], ["N", 0.1667, 0.6667, 0.1264], ["N", 0.3333, 1.0, 0.1264], ["N", 0.1667, 0.1667, 0.1264], ["N", 0.3333, 0.5, 0.1264], ["N", 0.5, 0.8333, 0.1264], ["N", 0.5, 0.3333, 0.1264], ["N", 0.6667, 0.6667, 0.1264], ["N", 0.8333, 1.0, 0.1264], ["N", 0.6667, 0.1667, 0.1264], ["N", 0.8333, 0.5, 0.1264], ["N", 0.0, 0.8333, 0.1264], ["N", 1.0, 0.3333, 0.1264], ["Ga", 0.1667, 0.6667, 0.1688], ["Ga", 0.3333, 1.0, 0.1688], ["Ga", 0.1667, 0.1667, 0.1688], ["Ga", 0.3333, 0.5, 0.1688], ["Ga", 0.5, 0.8333, 0.1688], ["Ga", 0.5, 0.3333, 0.1688], ["Ga", 0.6667, 0.6667, 0.1688], ["Ga", 0.8333, 1.0, 0.1688], ["Ga", 0.6667, 0.1667, 0.1688], ["Ga", 0.8333, 0.5, 0.1688], ["Ga", 0.0, 0.8333, 0.1688], ["Ga", 1.0, 0.3333, 0.1688], ["N", 0.0, 0.5, 0.1827], ["N", 0.1667, 0.8333, 0.1827], ["N", 0.0, 0.0, 0.1827], ["N", 0.1667, 0.3333, 0.1827], ["N", 0.3333, 0.6667, 0.1827], ["N", 0.3333, 0.1667, 0.1827], ["N", 0.5, 0.5, 0.1827], ["N", 0.6667, 0.8333, 0.1827], ["N", 0.5, 0.0, 0.1827], ["N", 0.6667, 0.3333, 0.1827], ["N", 0.8333, 0.6667, 0.1827], ["N", 0.8333, 0.1667, 0.1827], ["Ga", 0.0, 0.5, 0.2251], ["Ga", 0.1667, 0.8333, 0.2251], ["Ga", 0.0, 0.0, 0.2251], ["Ga", 0.1667, 0.3333, 0.2251], ["Ga", 0.3333, 0.6667, 0.2251], ["Ga", 0.3333, 0.1667, 0.2251], ["Ga", 0.5, 0.5, 0.2251], ["Ga", 0.6667, 0.8333, 0.2251], ["Ga", 0.5, 0.0, 0.2251], ["Ga", 0.6667, 0.3333, 0.2251], ["Ga", 0.8333, 0.6667, 0.2251], ["Ga", 0.8333, 0.1667, 0.2251], ["N", 0.1667, 0.6667, 0.2389], ["N", 0.3333, 1.0, 0.2389], ["N", 0.1667, 0.1667, 0.2389], ["N", 0.3333, 0.5, 0.2389], ["N", 0.5, 0.8333, 0.2389], ["N", 0.5, 0.3333, 0.2389], ["N", 0.6667, 0.6667, 0.2389], ["N", 0.8333, 1.0, 0.2389], ["N", 0.6667, 0.1667, 0.2389], ["N", 0.8333, 0.5, 0.2389], ["N", 0.0, 0.8333, 0.2389], ["N", 1.0, 0.3333, 0.2389], ["H", 0.3333, 1.0, 0.261], ["H", 0.1667, 0.1667, 0.261], ["H", 0.3333, 0.5, 0.261], ["H", 0.5, 0.8333, 0.261], ["H", 0.6667, 0.6667, 0.261], ["H", 0.6667, 0.1667, 0.261], ["H", 0.8333, 0.5, 0.261], ["H", 0.0, 0.8333, 0.261], ["H", 1.0, 0.3333, 0.261], ["Y", 0.5545, 0.5806, 0.8024], ["Y", 0.0721, 0.0773, 0.7464], ["O", 0.8727, 0.0044, 0.8447], ["Y", 0.1915, 0.3268, 0.8046], ["O", 0.2903, 0.0733, 0.8395], ["Y", 0.9794, 0.2879, 0.6758], ["O", 0.902, 0.2171, 0.8916], ["O", 0.5001, 0.7068, 0.9099], ["O", 0.61, 0.3269, 0.7714], ["Y", 0.2271, 0.1931, 0.6789], ["O", 0.384, 0.4244, 0.9042], ["O", 0.5927, 0.5886, 0.7537], ["Y", 0.0447, 0.3743, 0.8631], ["O", 0.098, 0.074, 0.907], ["O", 0.336, 0.7256, 0.7551], ["O", 0.6655, 0.3685, 0.6479], ["O", 0.6221, 0.3472, 0.7101], ["O", 0.1361, 0.4905, 0.7006], ["O", 0.1855, 0.2919, 0.8528], ["O", 0.7765, 0.6039, 0.8082], ["O", 0.6961, 0.5165, 0.8985], ["Y", 0.3385, 0.54, 0.6761], ["O", 0.3465, 0.1387, 0.6502], ["O", 0.3562, 0.6873, 0.9606], ["Y", 0.5898, 0.7755, 0.7435], ["O", 0.7663, 0.1167, 0.9595], ["Y", 0.7341, 0.0029, 0.8767], ["O", 0.0126, 0.8314, 0.8485], ["O", 0.1254, 0.8669, 0.9634], ["O", 0.3933, 0.3976, 0.6989], ["Y", 0.5659, 0.879, 0.6686], ["Y", 0.2859, 0.2274, 0.931], ["Y", 0.6356, 0.1996, 0.6753], ["O", 0.8068, 0.2356, 0.7043], ["Y", 0.5037, 0.3751, 0.8734], ["O", 0.1543, 0.3185, 0.9544], ["Y", 0.4472, 0.0405, 0.8692], ["O", 0.2832, 0.1283, 0.7289], ["O", 0.1998, 0.7514, 0.823], ["La", 0.8221, 0.0244, 0.797], ["O", 0.1386, 0.3198, 0.7575], ["La", 0.8559, 0.6789, 0.7528], ["O", 0.7976, 0.9279, 0.9134], ["La", 0.8246, 0.3955, 0.8096], ["O", 0.205, 0.5673, 0.8873], ["O", 0.8278, 0.9041, 0.7508], ["Y", 0.8102, 0.6441, 0.8548], ["O", 0.7447, 0.1713, 0.7828], ["Y", 0.6381, 0.5117, 0.6764], ["O", 0.996, 0.336, 0.8178], ["Y", 0.1403, 0.5125, 0.7457], ["O", 0.3788, 0.1651, 0.9626], ["Y", 0.9627, 0.8696, 0.933], ["O", 0.5888, 0.2692, 0.8418], ["O", 0.9208, 0.5141, 0.8558], ["O", 0.4748, 0.9915, 0.7019], ["O", 0.8396, 0.6766, 0.7036], ["Y", 0.8618, 0.5162, 0.9303], ["Y", 0.2832, 0.5182, 0.9307], ["Y", 0.393, 0.7936, 0.8016], ["Y", 0.4565, 0.196, 0.8036], ["O", 0.9304, 0.4894, 0.7581], ["O", 0.8388, 0.6722, 0.649], ["La", 0.2293, 0.7848, 0.9371], ["Y", 0.5891, 0.8903, 0.9397], ["O", 0.0384, 0.5306, 0.9556], ["Y", 0.2992, 0.9244, 0.7373], ["O", 0.7983, 0.1543, 0.6489], ["O", 0.8196, 0.6568, 0.9569], ["O", 0.1652, 0.809, 0.7014], ["Y", 0.8886, 0.8756, 0.6747], ["O", 0.3631, 0.9816, 0.7853], ["O", 0.512, 0.0165, 0.6443], ["O", 0.3522, 0.5782, 0.818], ["O", 0.5942, 0.0468, 0.9042], ["O", 0.5794, 0.5886, 0.8516], ["O", 0.5307, 0.7179, 0.6991], ["O", 0.2889, 0.8732, 0.8918], ["Y", 0.5543, 0.1654, 0.9388], ["O", 0.5153, 0.8813, 0.85], ["Y", 0.7458, 0.2884, 0.7435], ["O", 0.0191, 0.0968, 0.7003], ["Y", 0.3062, 0.9292, 0.6652], ["O", 0.3646, 0.7216, 0.649], ["O", 0.7209, 0.8535, 0.6471], ["Y", 0.4226, 0.6542, 0.8646], ["O", 0.6678, 0.7846, 0.9638], ["O", 0.4392, 0.1955, 0.9021], ["O", 0.9939, 0.0286, 0.9632], ["O", 0.049, 0.0126, 0.6472], ["Y", 0.4625, 0.353, 0.7401], ["Y", 0.0012, 0.6359, 0.6751], ["O", 0.1272, 0.783, 0.643], ["Y", 0.12, 0.715, 0.8667], ["O", 0.3992, 0.3548, 0.7928], ["Y", 0.1468, 0.9062, 0.8065], ["O", 0.0826, 0.8703, 0.7602], ["O", 0.6993, 0.3579, 0.9593], ["O", 0.0809, 0.0866, 0.7976], ["O", 0.4614, 0.967, 0.9618], ["O", 0.4491, 0.4681, 0.9602], ["O", 0.9903, 0.4674, 0.6489], ["Y", 0.0902, 0.0659, 0.8589], ["O", 0.5991, 0.8042, 0.7915], ["Y", 0.6102, 0.6062, 0.9324], ["Y", 0.9441, 0.1515, 0.9337], ["O", 0.1811, 0.3342, 0.6511], ["O", 0.0045, 0.7142, 0.9086], ["O", 0.496, 0.5285, 0.6469]]}, "definitions": "The barrier for holes is the channel's valence edge less the insulator's, and that for electrons is the insulator's conduction edge less the channel's. By our own rule, the glass's valence edge passes over one filled level for every 20 anions, which in oxides usually puts it 0.2 to 0.7 eV under the highest, and with nitrogen can put it further. Its conduction edge passes over up to as many empty levels that are spread over fewer than ten atoms.", "run_times": ["r²SCAN and HSE06 on the channel's crystal (4 atoms): 11 s on 16 vCPUs (Intel Xeon).", "melt, quench and vibrations of the glass with PET-MAD, 6 runs (100 atoms): 885 to 1,551 s each on 4 vCPUs (AMD EPYC, Intel Xeon).", "r²SCAN relaxation of the glass in the DFT code, 6 runs (100 atoms): 104 to 495 s each on 16 vCPUs (AMD EPYC, Intel Xeon).", "levels of the glass in the DFT code, once with HSE06 and twice with dielectric-dependent PBE0, 6 runs (100 atoms): 211 to 516 s each on 16 vCPUs (AMD EPYC, Intel Xeon).", "melt and quench of the insulator on the channel with PET-MAD, 10 runs (277 atoms): 616 to 2,309 s each on 16 vCPUs (AMD EPYC, Intel Xeon).", "r²SCAN relaxation of the stack in the DFT code, 10 runs (367 atoms): 325 to 949 s each on 16 vCPUs (AMD EPYC, Intel Xeon)."]}